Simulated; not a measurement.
{"formula": "FeBr2", "space_group": "P-3m1", "property": "permittivity and refractive index", "units": {}, "notes": ["The starting structure is a measured one from the Crystallography Open Database, with 3 atoms in the primitive cell.", "The ground states with a U are in r²SCAN+U+rVV10 (U = 2.5 eV on Fe).", "Each ground state has the lowest of a few collinear magnetic orders, which needn't be the real crystal's.", "A method without structure_from relaxed the crystal itself. Its time sums all of its runs on this crystal, with any search of magnetic orders. A method with structure_from starts from that ground state, whose runs its time leaves out, and so does one with relaxed_again_from, which then relaxes the crystal by its own method. Runs on elements and free atoms, which many crystals share, are mostly left out too. Machines differ, so like runs' times can differ severalfold. K-points are counted before symmetry."], "calculated": {"meta-GGAs": [{"method": "r²SCAN+D3, with HSE06's ε∞", "program": "our DFT code", "structure_from": "r²SCAN+D3", "calculation": "the dielectric response", "magnetic_order_of_its_ground_state": "antiferromagnetic, undecided", "caution": "Some of these results are doubtful; see the notes after them.", "values": {"static permittivity": 25.3}, "details": {"static permittivity": "a mean over directions, with 35.8 along a and 4.14 along c of the calculated P-3m1 cell"}, "vCPU_hours": 53, "longest_run": "Our DFT code, HSE06 DFPT permittivity and Born charges with their ground state (12 atoms, 30 k-points, spin-polarised): 30 min on 32 vCPUs (AMD EPYC)", "time_is_shared_with": ["HSE06"], "notes_on_the_results": {"notes": ["D3's coefficients change steeply with this crystal's size, which may have given it a false cell, energy, modulus or magnetic order."]}}, {"method": "r²SCAN+D4, with HSE06's ε∞", "program": "our DFT code", "structure_from": "r²SCAN+D4", "calculation": "the dielectric response", "magnetic_order_of_its_ground_state": "antiferromagnetic, undecided", "values": {"static permittivity": 19.6}, "details": {"static permittivity": "a mean over directions, with 27.4 along a and 3.99 along c of the calculated P-3m1 cell"}, "vCPU_hours": 56, "longest_run": "Our DFT code, r²SCAN+D4 finite-difference Γ-point phonons with their ground state (12 atoms, 96 k-points, spin-polarised): 31 min on 16 vCPUs (Intel Xeon)", "time_is_shared_with": ["HSE06"]}, {"method": "r²SCAN, with HSE06's ε∞", "program": "our DFT code", "structure_from": "r²SCAN", "calculation": "the dielectric response", "magnetic_order_of_its_ground_state": "antiferromagnetic, undecided", "values": {"static permittivity": 10.5}, "details": {"static permittivity": "a mean over directions, with 13.9 along a and 3.76 along c of the calculated P-3m1 cell"}, "vCPU_hours": 59, "longest_run": "Our DFT code, r²SCAN finite-difference Γ-point phonons with their ground state (12 atoms, 90 k-points, spin-polarised): 29 min on 16 vCPUs (Intel Xeon)", "time_is_shared_with": ["HSE06"]}], "functionals with a Hubbard U": [{"method": "PBEsol+U", "program": "our DFT code", "relaxed_again_from": "r²SCAN+U+rVV10", "calculation": "the dielectric response", "magnetic_order_of_its_ground_state": "antiferromagnetic", "qualified_as": {"static permittivity": "on the crystal relaxed again in that, with a U of 3.5 eV on Fe", "electronic permittivity": "on the crystal relaxed again in that, with a U of 3.5 eV on Fe", "refractive index": "of the electrons alone, at long wavelengths, on the crystal relaxed again in that, with a U of 3.5 eV on Fe", "birefringence": "of the electrons alone, at long wavelengths, on the crystal relaxed again in that, with a U of 3.5 eV on Fe; in size"}, "values": {"static permittivity": 6.93, "electronic permittivity": 4.13, "refractive index": 2.03, "birefringence": 0.294}, "details": {"static permittivity": "a mean over directions, with 8.14 along a, 8.9 across it in the plane of a and b, and 3.76 normal to that of the calculated C2/m cell", "electronic permittivity": "a mean over directions, with 4.5 along a, 4.52 across it in the plane of a and b, and 3.36 normal to that of the calculated C2/m cell", "refractive index": "a mean over directions, with 2.12 along a, 2.13 across it in the plane of a and b, and 1.83 normal to that of the calculated C2/m cell"}, "vCPU_hours": 0.66, "longest_run": "Our DFT code, PBEsol+U DFPT Γ-point phonons, permittivity and Born charges with their ground state (6 atoms, 98 k-points, 128-point k-mesh for the field's response in a reduced basis, spin-polarised): 99 s on 16 vCPUs (AMD EPYC)"}, {"method": "PBEsol+U", "program": "VASP 6.6.1", "relaxed_again_from": "r²SCAN+U+rVV10", "calculation": "the dielectric response", "magnetic_order_of_its_ground_state": "antiferromagnetic", "qualified_as": {"static permittivity": "on the crystal relaxed again in that", "electronic permittivity": "on the crystal relaxed again in that", "refractive index": "of the electrons alone, at long wavelengths, on the crystal relaxed again in that", "birefringence": "of the electrons alone, at long wavelengths, on the crystal relaxed again in that; in size"}, "notes": ["VASP calculated the response to a field by perturbation theory, and the vibrations at Γ from displacements in PBEsol+U, for the crystal as our DFT code relaxed it, in its magnetic order."], "values": {"static permittivity": 6.82, "electronic permittivity": 4.13, "refractive index": 2.03, "birefringence": 0.297}, "details": {"static permittivity": "a mean over directions, with 7.94 along a, 8.77 across it in the plane of a and b, and 3.75 normal to that of the calculated C2/m cell", "electronic permittivity": "a mean over directions, with 4.52 along a, 4.52 across it in the plane of a and b, and 3.35 normal to that of the calculated C2/m cell", "refractive index": "a mean over directions, with 2.13 along a, 2.13 across it in the plane of a and b, and 1.83 normal to that of the calculated C2/m cell"}}, {"method": "r²SCAN+U+rVV10 with independent particles and r²SCAN+U+rVV10's gap", "program": "our DFT code", "structure_from": "r²SCAN+U+rVV10", "calculation": "an absorption spectrum", "magnetic_order_of_its_ground_state": "antiferromagnetic", "qualified_as": {"electronic permittivity": "a mean over directions"}, "values": {"electronic permittivity": 4.3}, "vCPU_hours": 0.42, "longest_run": "Our DFT code, r²SCAN+U+rVV10 single point with independent-particle optics (6 atoms, 240 k-points, 39 empty bands, spin-polarised): 81 s on 16 vCPUs (Intel Xeon)", "time_is_shared_with": ["r²SCAN+U+rVV10 with independent particles and r²SCAN+U+rVV10's gap, at 589 nm", "r²SCAN+U+rVV10 with independent particles and r²SCAN+U+rVV10's gap, at long wavelengths"]}, {"method": "r²SCAN+U+rVV10 with independent particles and r²SCAN+U+rVV10's gap, at 589 nm", "program": "our DFT code", "structure_from": "r²SCAN+U+rVV10", "calculation": "an absorption spectrum", "magnetic_order_of_its_ground_state": "antiferromagnetic", "qualified_as": {"refractive index": "a mean over directions", "birefringence": "in size"}, "values": {"refractive index": 2.16, "birefringence": 0.13}, "vCPU_hours": 0.42, "longest_run": "Our DFT code, r²SCAN+U+rVV10 single point with independent-particle optics (6 atoms, 240 k-points, 39 empty bands, spin-polarised): 81 s on 16 vCPUs (Intel Xeon)", "time_is_shared_with": ["r²SCAN+U+rVV10 with independent particles and r²SCAN+U+rVV10's gap", "r²SCAN+U+rVV10 with independent particles and r²SCAN+U+rVV10's gap, at long wavelengths"]}, {"method": "r²SCAN+U+rVV10 with independent particles and r²SCAN+U+rVV10's gap, at long wavelengths", "program": "our DFT code", "structure_from": "r²SCAN+U+rVV10", "calculation": "an absorption spectrum", "magnetic_order_of_its_ground_state": "antiferromagnetic", "qualified_as": {"refractive index": "a mean over directions", "birefringence": "in size"}, "values": {"refractive index": 2.07, "birefringence": 0.101}, "vCPU_hours": 0.42, "longest_run": "Our DFT code, r²SCAN+U+rVV10 single point with independent-particle optics (6 atoms, 240 k-points, 39 empty bands, spin-polarised): 81 s on 16 vCPUs (Intel Xeon)", "time_is_shared_with": ["r²SCAN+U+rVV10 with independent particles and r²SCAN+U+rVV10's gap", "r²SCAN+U+rVV10 with independent particles and r²SCAN+U+rVV10's gap, at 589 nm"]}, {"method": "r²SCAN+U+rVV10, with HSE06's ε∞", "program": "our DFT code", "structure_from": "r²SCAN+U+rVV10", "calculation": "the dielectric response", "magnetic_order_of_its_ground_state": "antiferromagnetic", "values": {"static permittivity": 6.91}, "details": {"static permittivity": "a mean over directions, with 7.71 along a, 9.01 across it in the plane of a and b, and 4 normal to that of the calculated C2/m cell"}, "vCPU_hours": 27, "longest_run": "Our DFT code, HSE06 DFPT permittivity and Born charges with their ground state (6 atoms, 128 k-points, 128-point k-mesh for the field's response in a reduced basis, 480-point k-mesh for the sum of the electric susceptibility, 48-point k-mesh for the exact exchange in that response, spin-polarised): 40 min on 32 vCPUs (AMD EPYC)", "time_is_shared_with": ["HSE06"]}], "hybrid functionals": [{"method": "HSE06", "program": "our DFT code", "structure_from": "r²SCAN+U+rVV10", "calculation": "the dielectric response", "magnetic_order_of_its_ground_state": "antiferromagnetic", "qualified_as": {"electronic permittivity": "on the structure from r²SCAN+U+rVV10", "refractive index": "on the structure from r²SCAN+U+rVV10, of the electrons alone, at long wavelengths", "birefringence": "on the structure from r²SCAN+U+rVV10, of the electrons alone, at long wavelengths; in size"}, "values": {"electronic permittivity": 3.93, "refractive index": 1.98, "birefringence": 0.225}, "details": {"electronic permittivity": "a mean over directions, with 4.12 along a, 4.27 across it in the plane of a and b, and 3.39 normal to that of the calculated C2/m cell", "refractive index": "a mean over directions, with 2.03 along a, 2.07 across it in the plane of a and b, and 1.84 normal to that of the calculated C2/m cell"}, "vCPU_hours": 24, "longest_run": "Our DFT code, HSE06 DFPT permittivity and Born charges with their ground state (6 atoms, 128 k-points, 128-point k-mesh for the field's response in a reduced basis, 480-point k-mesh for the sum of the electric susceptibility, 48-point k-mesh for the exact exchange in that response, spin-polarised): 40 min on 32 vCPUs (AMD EPYC)", "time_is_shared_with": ["r²SCAN+U+rVV10, with HSE06's ε∞"]}, {"method": "HSE06", "program": "our DFT code", "structure_from": "r²SCAN", "calculation": "the dielectric response", "magnetic_order_of_its_ground_state": "antiferromagnetic, undecided", "qualified_as": {"electronic permittivity": "on the structure from r²SCAN", "refractive index": "on the structure from r²SCAN, of the electrons alone, at long wavelengths", "birefringence": "on the structure from r²SCAN, of the electrons alone, at long wavelengths; in size"}, "values": {"electronic permittivity": 3.73, "refractive index": 1.93, "birefringence": 0.251}, "details": {"electronic permittivity": "a mean over directions, with 4.05 along a and 3.1 along c of the calculated P-3m1 cell", "refractive index": "a mean over directions, with 2.01 along a and 1.76 along c of the calculated P-3m1 cell"}, "vCPU_hours": 14, "longest_run": "Our DFT code, HSE06 DFPT permittivity and Born charges with their ground state (12 atoms, 30 k-points, spin-polarised): 21 min on 32 vCPUs (AMD EPYC)", "time_is_shared_with": ["r²SCAN, with HSE06's ε∞"]}, {"method": "HSE06", "program": "our DFT code", "structure_from": "r²SCAN+D3", "calculation": "the dielectric response", "magnetic_order_of_its_ground_state": "antiferromagnetic, undecided", "qualified_as": {"electronic permittivity": "on the structure from r²SCAN+D3", "refractive index": "on the structure from r²SCAN+D3, of the electrons alone, at long wavelengths", "birefringence": "on the structure from r²SCAN+D3, of the electrons alone, at long wavelengths; in size"}, "caution": "Some of these results are doubtful; see the notes after them.", "values": {"electronic permittivity": 3.95, "refractive index": 1.99, "birefringence": 0.214}, "details": {"electronic permittivity": "a mean over directions, with 4.23 along a and 3.4 along c of the calculated P-3m1 cell", "refractive index": "a mean over directions, with 2.06 along a and 1.84 along c of the calculated P-3m1 cell"}, "vCPU_hours": 20, "longest_run": "Our DFT code, HSE06 DFPT permittivity and Born charges with their ground state (12 atoms, 30 k-points, spin-polarised): 30 min on 32 vCPUs (AMD EPYC)", "time_is_shared_with": ["r²SCAN+D3, with HSE06's ε∞"], "notes_on_the_results": {"notes": ["D3's coefficients change steeply with this crystal's size, which may have given it a false cell, energy, modulus or magnetic order."]}}, {"method": "HSE06", "program": "our DFT code", "structure_from": "r²SCAN+D4", "calculation": "the dielectric response", "magnetic_order_of_its_ground_state": "antiferromagnetic, undecided", "qualified_as": {"electronic permittivity": "on the structure from r²SCAN+D4", "refractive index": "on the structure from r²SCAN+D4, of the electrons alone, at long wavelengths", "birefringence": "on the structure from r²SCAN+D4, of the electrons alone, at long wavelengths; in size"}, "values": {"electronic permittivity": 3.91, "refractive index": 1.98, "birefringence": 0.221}, "details": {"electronic permittivity": "a mean over directions, with 4.19 along a and 3.33 along c of the calculated P-3m1 cell", "refractive index": "a mean over directions, with 2.05 along a and 1.83 along c of the calculated P-3m1 cell"}, "vCPU_hours": 20, "longest_run": "Our DFT code, HSE06 DFPT permittivity and Born charges with their ground state (12 atoms, 30 k-points, spin-polarised): 31 min on 32 vCPUs (AMD EPYC)", "time_is_shared_with": ["r²SCAN+D4, with HSE06's ε∞"]}, {"method": "r²SCAN+U+rVV10 with independent particles and HSE06's gap", "program": "our DFT code", "structure_from": "r²SCAN+U+rVV10", "calculation": "an absorption spectrum", "magnetic_order_of_its_ground_state": "antiferromagnetic", "qualified_as": {"electronic permittivity": "a mean over directions"}, "values": {"electronic permittivity": 4.14}, "vCPU_hours": 3.2, "longest_run": "Our DFT code, HSE06 single point with band energies (6 atoms, 60 k-points, bands at 5 k-points, spin-polarised): 5.0 min on 16 vCPUs (Intel Xeon)", "time_is_shared_with": ["r²SCAN+U+rVV10 with independent particles and HSE06's gap, at 589 nm", "r²SCAN+U+rVV10 with independent particles and HSE06's gap, at long wavelengths"]}, {"method": "r²SCAN+U+rVV10 with independent particles and HSE06's gap, at 589 nm", "program": "our DFT code", "structure_from": "r²SCAN+U+rVV10", "calculation": "an absorption spectrum", "magnetic_order_of_its_ground_state": "antiferromagnetic", "qualified_as": {"refractive index": "a mean over directions", "birefringence": "in size"}, "values": {"refractive index": 2.1, "birefringence": 0.115}, "vCPU_hours": 3.2, "longest_run": "Our DFT code, HSE06 single point with band energies (6 atoms, 60 k-points, bands at 5 k-points, spin-polarised): 5.0 min on 16 vCPUs (Intel Xeon)", "time_is_shared_with": ["r²SCAN+U+rVV10 with independent particles and HSE06's gap", "r²SCAN+U+rVV10 with independent particles and HSE06's gap, at long wavelengths"]}, {"method": "r²SCAN+U+rVV10 with independent particles and HSE06's gap, at long wavelengths", "program": "our DFT code", "structure_from": "r²SCAN+U+rVV10", "calculation": "an absorption spectrum", "magnetic_order_of_its_ground_state": "antiferromagnetic", "qualified_as": {"refractive index": "a mean over directions", "birefringence": "in size"}, "values": {"refractive index": 2.03, "birefringence": 0.0942}, "vCPU_hours": 3.2, "longest_run": "Our DFT code, HSE06 single point with band energies (6 atoms, 60 k-points, bands at 5 k-points, spin-polarised): 5.0 min on 16 vCPUs (Intel Xeon)", "time_is_shared_with": ["r²SCAN+U+rVV10 with independent particles and HSE06's gap", "r²SCAN+U+rVV10 with independent particles and HSE06's gap, at 589 nm"]}], "GW and the Bethe–Salpeter equation": [{"method": "r²SCAN+U+rVV10 with independent particles and G₀W₀'s gap", "program": "Our DFT code; VASP 6.6.1", "structure_from": "r²SCAN+U+rVV10", "calculation": "an absorption spectrum", "magnetic_order_of_its_ground_state": "antiferromagnetic", "qualified_as": {"electronic permittivity": "a mean over directions", "refractive index": "at long wavelengths; a mean over directions", "birefringence": "at long wavelengths; in size"}, "notes": ["A shift to G₀W₀'s gap, with no excitons to draw the absorption back down, tends to make the index and its dispersion too low, most where the gap is wide."], "values": {"electronic permittivity": 4.68, "refractive index": 2.16, "birefringence": 0.118}}]}, "without_a_value": [{"methods": ["the dielectric response, on HSE06 in our DFT code", "the dielectric response, on HSE06+D3 in our DFT code", "the dielectric response, on PBE0 in our DFT code", "the dielectric response, on B3LYP in our DFT code"], "why": "It ran, and gave no value of this that we count. Its report says: Permittivity: no result. Its electrons found their state only from a start with a U, so the response's own runs could settle in another."}, {"methods": ["the dielectric response, on HSEsol in our DFT code", "the dielectric response, on r²SCANh in our DFT code", "the dielectric response, on r²SCAN+rVV10 in our DFT code", "the dielectric response, on PBE+U in our DFT code"], "why": "It gave no result. The electrons, or their response, did not reach self-consistency."}, {"methods": ["the dielectric response, on r²SCAN0 in our DFT code"], "why": "It ran, and gave no value of this that we count. Its report says: A magnet's response isn't set up here in r²SCAN0, and r²SCAN gave no gap of 0.3 eV or more."}, {"methods": ["the dielectric response, on LDA in our DFT code"], "why": "Our set-up doesn't run it: A permittivity needs an insulator, and this crystal has no gap, or almost none. That goes by its ground state in LDA, and not by the real crystal."}, {"methods": ["the dielectric response, on PBEsol in our DFT code"], "why": "Our set-up doesn't run it: A permittivity needs an insulator, and this crystal has no gap, or almost none. That goes by its ground state in PBEsol, and not by the real crystal."}, {"methods": ["the dielectric response, on RPBE in our DFT code"], "why": "Our set-up doesn't run it: A permittivity needs an insulator, and this crystal has no gap, or almost none. That goes by its ground state in RPBE, and not by the real crystal."}, {"methods": ["the dielectric response, on revPBE in our DFT code"], "why": "Our set-up doesn't run it: A permittivity needs an insulator, and this crystal has no gap, or almost none. That goes by its ground state in revPBE, and not by the real crystal."}, {"methods": ["the dielectric response, on BLYP in our DFT code"], "why": "Our set-up doesn't run it: A permittivity needs an insulator, and this crystal has no gap, or almost none. That goes by its ground state in BLYP, and not by the real crystal."}, {"methods": ["the dielectric response, on revPBE+D3 in our DFT code"], "why": "Our set-up doesn't run it: A permittivity needs an insulator, and this crystal has no gap, or almost none. That goes by its ground state in revPBE+D3, and not by the real crystal."}, {"methods": ["the dielectric response, on PBE in our DFT code"], "why": "Our set-up doesn't run it: A permittivity needs an insulator, and this crystal has no gap, or almost none. That goes by its ground state in PBE, and not by the real crystal."}, {"methods": ["the dielectric response, on PBE+D3 in our DFT code"], "why": "Our set-up doesn't run it: A permittivity needs an insulator, and this crystal has no gap, or almost none. That goes by its ground state in PBE+D3, and not by the real crystal."}, {"methods": ["the electrons' response (functional: pbesol)"], "why": "It ran, and gave no value of this that we count. Its report says: Electronic permittivity: no result. In PBEsol this magnet came out with no gap, or almost none. Its states weren't searched in that functional, so that needn't be the lowest."}, {"methods": ["the electrons' response (functional: r2scan)"], "why": "Our set-up doesn't run it: The response to a field isn't set up here in r²SCAN for a magnet."}], "notes_on_the_results": {"notes_on_several_methods": [{"methods": ["PBEsol+U", "r²SCAN+U+rVV10 with independent particles and r²SCAN+U+rVV10's gap", "r²SCAN+U+rVV10 with independent particles and r²SCAN+U+rVV10's gap, at 589 nm", "r²SCAN+U+rVV10 with independent particles and r²SCAN+U+rVV10's gap, at long wavelengths", "r²SCAN+U+rVV10, with HSE06's ε∞", "HSE06 in our DFT code, on the structure from r²SCAN+U+rVV10", "r²SCAN+U+rVV10 with independent particles and HSE06's gap", "r²SCAN+U+rVV10 with independent particles and HSE06's gap, at 589 nm", "r²SCAN+U+rVV10 with independent particles and HSE06's gap, at long wavelengths", "r²SCAN+U+rVV10 with independent particles and G₀W₀'s gap"], "note": "Its relaxed structure has space group C2/m."}]}}